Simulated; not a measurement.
{"formula": "La2MnNiGe4", "space_group": "Amm2", "property": "magnetic ground state among collinear orders", "method": {"name": "r²SCAN", "program": "dft", "known_error": "On metals of V to Ni other than oxides and halides in our tests, it told rightly whether a magnet has a net moment or is an antiferromagnet in 82 of 96, made strong magnets' net moments 14% too large on average, and gave moments to 13 of 22 that have no magnetic order. Its competing phases and elements may have used any of our builds. Put on one zero, their energies agreed within 0.13 meV per atom in nine of ten, but about one magnetic run in fifty ended in another state."}, "notes": ["The moments are spins alone, and a site's is that within a sphere whose radius is about 0.4 of its atom's shortest bond.", "A label such as Ge2 counts that element's sites, in the structure's order.", "Plain r²SCAN's moments in the antiferromagnetic metals that we tested were about right where the measured ones are large, but 1 to 2 μB too high where those are about 2 μB or less. Plain r²SCAN also gives moments, small or large, to many metals that have no magnetic order."], "caution": "Some of these results are doubtful; see the notes after them.", "values": {"magnetic_order": "antiferromagnetic", "kind_of_order_is_decided_in_this_method": true, "net_moment_μB_per_formula_unit": 0.0, "site_moments_μB": {"Mn": [3.49, -3.49], "Ge2": [0.03, -0.03], "Ge4": [0.05, -0.05]}, "list_of_orders": [{"order": "the ground state's order (spins opposed in none of the Mn–Mn pairs at 4.32 Å, all at 4.47 Å and half at 8.73 Å)", "energy_meV_per_magnetic_atom": -30}, {"order": "spins opposed in all of the Mn–Mn pairs at 4.32 Å, all at 4.47 Å and half at 8.73 Å", "energy_meV_per_magnetic_atom": -22}, {"order": "spins opposed in half of the Mn–Mn pairs at 4.32 Å, all at 4.47 Å and half at 8.73 Å", "energy_meV_per_magnetic_atom": -21}, {"order": "spins opposed in all of the Mn–Mn pairs at 4.32 Å, none at 4.47 Å and none at 8.73 Å", "energy_meV_per_magnetic_atom": -20}, {"order": "parallel spins", "energy_meV_per_magnetic_atom": 0}]}, "structure": {"cell": {"a": 4.297, "b": 4.44, "c": 17.062}, "sites": [["La", "2a", 0, 0, 0], ["La", "2b", 0.5, 0, 0.2137], ["Mn", "2a", 0, 0, 0.7881], ["Ni", "2b", 0.5, 0, 0.4236], ["Ge", "2a", 0, 0, 0.3602], ["Ge", "2a", 0, 0, 0.6441], ["Ge", "2b", 0.5, 0, 0.5611], ["Ge", "2b", 0.5, 0, 0.8634]], "relaxed_in": "r²SCAN", "starting_structure": "a calculated one from the Open Quantum Materials Database"}, "ground_state": {"method": "r²SCAN", "program": "dft", "energy_above_hull_meV_per_atom": 50}, "notes_on_the_results": {"notes": ["By their coarse meshes of k-points, the list's energies can be several meV off.", "Spins are parallel out to 4.30 Å, and opposed in all of the Mn–Mn pairs at 4.44 Å and in all at 6.18 Å. The spins form alternating (011) layers, 4.3 Å apart.", "This is the lowest state found from seven collinear starts. The list's distances and energies, per Mn, are from rougher runs with fewer k-points, on the structure relaxed from parallel spins. With the two compared states relaxed and with the full k-points, this state lies 49 meV per Mn below parallel spins. The list leaves out further states, from −4.9 up.", "In its magnetic order, a distortion shifts atoms by up to 0.02 Å, which is averaged out in the structure that is given."]}}